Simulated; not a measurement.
{"formula": "Sn2P2Se6", "space_group": "P2_1/c", "property": "relaxed structure and formation energy", "method": {"name": "r²SCAN+rVV10", "program": "dft", "known_error": "On compounds with a large volume per atom in our tests, it missed measured formation enthalpies by 0.06 eV per atom and volumes by 1.7% on average. Its competing phases and elements may have used any of our builds. Put on one zero, their energies agreed within 0.13 meV per atom in nine of ten, but about one magnetic run in fifty ended in another state."}, "notes": ["The values with spin–orbit coupling rest on a further run, with no atom moved. All the others leave it out.", "The hull is built from a list of measured and predicted phases of these elements, in the same method. Most of those were relaxed by a learned potential and then loosely by DFT, which in a few left the potential's cell as it was.", "A label such as Se1 counts that element's sites, in the structure's order.", "The gap in r²SCAN+rVV10 is typically 20 to 30% too narrow, by our tests."], "caution": "Some of these results are doubtful; see the notes after them.", "values": {"formation_energy_eV_per_atom": -0.294, "energy_above_hull_meV_per_atom": 12, "cohesive_energy_eV_per_atom": 3.32, "band_gap_eV": 1.36, "gap_is_direct": false, "least_direct_gap_eV": 1.5, "density_g_per_cm3": 4.97, "volume_Å3_per_atom": 25.84, "magnetic_order": "none", "formation_energy_with_spin_orbit_eV_per_atom": -0.288, "band_gap_with_spin_orbit_eV": 1.33, "least_direct_gap_with_spin_orbit_eV": 1.48, "dimensions_of_bonding": 3, "is_polar": false, "nearest_neighbours_Å": {"P–Se": 2.18, "Sn–Se": 2.87}, "neighbours": {"Sn": "7 Se at 2.87 to 3.46 Å [1 more Se at 3.71 Å]", "P": "3 Se (2 at 2.18 and 1 at 2.22 Å) and 1 P at 2.24 Å", "Se1": "1 P at 2.18 Å and 2 Sn at 2.87 and 3.43 Å", "Se2": "1 P at 2.22 Å and 3 Sn (1 at 2.90, 1 at 3.17 and 1 at 3.46 Å)", "Se3": "1 P at 2.18 Å and 2 Sn at 3.00 and 3.16 Å"}, "shortest_distances_of_other_pairs_Å": {"Sn–P": 3.64}, "lowest_mixture_of_other_formulas": [{"formula": "SnSe2", "space_group": "P-3m1", "share_of_atoms": 0.45, "formation_energy_eV_per_atom": -0.443, "structure_is_from": "the Materials Project"}, {"formula": "SnP2Se6", "space_group": "R3", "share_of_atoms": 0.45, "formation_energy_eV_per_atom": -0.235, "structure_is_by_analogy": true}, {"formula": "P", "share_of_atoms": 0.1}], "energy_above_that_mixture_meV_per_atom": 12}, "measured": ["Measured at an unlisted temperature: a = 6.810 Å, b = 7.679 Å, c = 11.706 Å and β = 124.47° (Soviet Physics, Crystallography 33, 761, 1988; COD 1540830). The relaxed volume is 2.4% larger. In the measured cell, the relaxed fractional coordinates put the farthest atom 0.34 Å from its measured place.", "Measured: band gap 1.73 eV (single crystal).", "Measured: density 5.056 g/cm³ (single crystal, calculated from X-ray cell).", "Measured: volume 25.23 Å³/atom (diffraction)."], "structure": {"cell": {"a": 6.852, "b": 7.673, "c": 11.909, "beta": 124.36}, "sites": [["Sn", "4e", 0.2482, 0.128, 0.2891], ["P", "4e", 0.1224, 0.6062, 0.0673], ["Se", "4e", 0.1048, 0.1881, 0.9412], ["Se", "4e", 0.2912, 0.6985, 0.9646], ["Se", "4e", 0.3783, 0.0065, 0.7669]], "relaxed_in": "r²SCAN+rVV10", "before_relaxation": {"source": "a measured one from the Crystallography Open Database", "space_group": "P2_1/c", "cell": {"a": 6.81, "b": 7.679, "c": 11.706, "beta": 124.47}, "sites": [["Sn", "4e", 0.2158, 0.1251, 0.254], ["P", "4e", 0.1249, 0.6062, 0.0649], ["Se", "4e", 0.1083, 0.1916, 0.944], ["Se", "4e", 0.2862, 0.6979, 0.9585], ["Se", "4e", 0.3787, 0.0075, 0.7693]]}}, "notes_on_the_results": {"notes": ["DFT reaches this structure both by itself and after a learned potential has taken the relaxation's first steps. No distortion of lower symmetry was looked for, except any that an order of spins or orbitals brings, so the crystal may be unstable against one.", "Through its 7 Se, Sn shares edges with 3 Sn and 1 P, and corners with 4 Sn and 5 P. Through its 3 Se, P shares an edge with 1 Sn, and corners with 5 Sn.", "The formation energy is relative to grey Sn, black P (measured enthalpies usually start from red P or else from white P, which lies higher) and trigonal Se.", "Another structure of this formula, one from the Materials Project in space group Pc, lies 2 meV per atom below the crystal, which counts as a tie, and has nearly the same volume.", "The relaxed crystal is itself among the listed phases, one from the Materials Project, and the Materials Project or the COD lists a sample in its space group.", "No moments survive from a start with parallel spins.", "The band gap is indirect, from a point near k = (0, 0.3, 0) to a point near k = (0.42, 0.03, −0.76). The least direct gap lies at a point near k = (0.43, 0.02, −0.7). Here k is in the reciprocal axes of the conventional cell."]}, "run_times": {"relaxation_and_ground_state": ["r²SCAN+rVV10 single point, 3 runs (20 atoms): from 12 s (24 k-points, spin-polarised) to 14 s (72 k-points) on 16 vCPUs (AMD EPYC), summing to 38 s.", "r²SCAN+rVV10 single point (20 atoms, 12 k-points): 15 s on 4 vCPUs (AMD EPYC).", "r²SCAN+rVV10 relaxation, 2 runs (20 atoms): 10 s (12 k-points, 8 steps) and 29 s (24 k-points, 14 steps) on 16 vCPUs (AMD EPYC).", "r²SCAN+rVV10 single point with band energies, 3 runs (20 atoms, 24 k-points): from 16 s (bands at 71 k-points) to 17 s (bands at 52 k-points) on 16 vCPUs (AMD EPYC), summing to 49 s.", "r²SCAN+rVV10+SOC single point with band energies (20 atoms, 12 k-points, bands at 16 k-points): 22 s on 16 vCPUs (AMD EPYC).", "Together these used 40 vCPU-minutes."]}}